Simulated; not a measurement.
{"formula": "Ti5SbP2", "space_group": "I4/mcm", "property": "Mössbauer parameters", "of": {"nucleus": "121Sb"}, "method": {"name": "r²SCAN", "program": "dft", "known_error": "In our tests its isomer shifts missed 16 measured ones by 0.5 mm/s on average, and its quadrupole couplings missed 83 measured ones of various elements, three of them Sb's, by 10% in the median."}, "notes": ["The parameters are for atoms at rest. Velocities are for the γ ray of 37.13 keV. The coupling is eQVzz, for the ground level's tabulated quadrupole moment Q of −543 mb (Stone, IAEA, INDC(NDS)-0833, 2021).", "The isomer shift is against InSb, from the density at the nucleus by a straight line that is fitted to the measured shifts of 16 sites. In our tests that line put InSb itself at +0.47 mm/s, and not at zero. How well it ranks similar crystals hasn't been tested.", "Spin–orbit coupling is left out, which can move the gradients at and beside Sb. In our tests it moved some heavy elements' by next to nothing, and Bi's in Bi₂Se₃ by over half."], "values": {"sites": {"Sb": {"isomer_shift_mm_per_s": 2.54, "quadrupole_coupling_mm_per_s": -3.08, "Vzz_1e21_V_per_m2": 7.02, "asymmetry": 0, "Vzz_axis": "along c (towards a neighbouring Ti)"}}}, "structure": {"cell": {"a": 6.542, "c": 11.806}, "sites": [["Ti", "4c", 0, 0, 0], ["Ti", "16l", 0.157, 0.657, 0.1388], ["Sb", "4a", 0, 0, 0.25], ["P", "8h", 0.3586, 0.8586, 0]], "relaxed_in": "r²SCAN", "starting_structure": "a guess, made by putting other elements into another crystal's structure, and relaxing or resizing it with learned potentials"}, "ground_state": {"method": "r²SCAN", "program": "dft", "energy_above_hull_meV_per_atom": 0, "magnetic_order": "none"}, "notes_on_the_results": {"notes": ["By Löwdin's projections, Sb's valence shell holds 1.48 s and 3.89 p electrons, of which the p orbital along the axis of Vzz holds 1.27 electrons, and the two across it 1.31 each on average. These counts move charge from anions to cations, so they compare only between sites with like neighbours, and to about 0.03 electron. In our tests an imbalance of under 0.2 electron followed the gradient poorly. In a few test crystals an s electron was worth about −19 mm/s of shift, and a p electron +1."]}, "run_times": {"this_property": ["r²SCAN single point with electric field gradients, 2 runs (16 atoms): 9 s (432 k-points) and 10 s (800 k-points) on 16 vCPUs (AMD EPYC).", "r²SCAN single point (16 atoms, 432 k-points): 13 s on 16 vCPUs (AMD EPYC).", "Together these used 8.5 vCPU-minutes."]}}